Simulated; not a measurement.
{"material": "P6₃/mmc Ti₃Al(10-10) on P4/mmm CuAu(101)", "family": "joints between two conductors", "design": {"substrate": "CuAu", "film": "Ti3Al", "fit": 1}, "method": "One abrupt interface between two stoichiometric slabs in vacuum, at 0 K, with the film strained to the substrate. Indices are on the axes of each space group's standard setting. Each crystal was relaxed beforehand in r²SCAN+rVV10 in VASP. The learned potential PET-MAD ranked its faces and endings, and with D3 chose the arrangement, and but for magnetic metals and some other magnets set the film's thinning and inner displacements and each slab's far face, which DFT holds as they are. r²SCAN+rVV10 in our DFT code (PAW, 480 eV, dipole correction) relaxed up to 6 Å on each side of the interface, and the same atoms of each slab alone, for up to three pairs of endings. The values are those of the pair with the highest work of separation less the cost of its two cuts, which is the potential's less what the bare slabs gain in DFT.", "check_against_measurements": {"summary": "The works were compared with published values for 30 pairs. The 6 pairs of solid elements, whose values rest on estimated surface energies, were 0.27 J/m² off (root mean square), but the 24 of a metal on a carbide, nitride or boride, mostly measured as liquid drops and then raised by 28% (the median by which the solid metals' calculated surface energies exceed their liquids' measured surface tensions), were 1.3 J/m² too high on average, and their differences hardly beat predicting none (1.15 against 1.26 J/m²). The work functions of 41 faces, nearly all of elements, were 0.31 eV off, and 0.11 eV too low on average. Works between other compounds, and the distance, are unchecked. About a fifth of the library was added after this comparison: most of its magnets, ordered alloys and semimetals, every crystal of over 24 atoms, and those with Pr, Nd or a noble gas.", "properties": {"work of separation": {"bar": "missed, with an error in a change of 1.18 J/m², against a bar of 0.45 and 1.44 for predicting no change", "least_change_taken_as_resolved": "1.45 J/m²"}, "contact potential": {"bar": "missed, with an error in a change of 0.41 eV, against a bar of 0.30 and 0.82 for predicting no change", "least_change_taken_as_resolved": "0.45 eV"}}}, "warnings": ["Nothing tests how far the two crystals would react in time, or whether this interface could be grown. Other faces, endings or oxygen contents can give very different values."], "caution": "Some of these results are doubtful; see the notes after them.", "substrate": {"formula": "CuAu", "space_group": "P4/mmm", "face": "(101)", "cells_in_the_ending": 1, "outer_planes_before_relaxing": "CuAu, CuAu at 2.2 Å", "on_the_relaxed_bare_face": "each element's outermost atom lies at a depth of 0.0 Å for Au and 0.1 Å for Cu", "bare_work_function_eV": 5.04}, "film": {"formula": "Ti3Al", "space_group": "P6_3/mmc", "face": "(10-10)", "cells_in_the_ending": 1, "outer_planes_before_relaxing": "Ti₂, TiAl at 0.8 Å, TiAl at 2.5 Å", "on_the_relaxed_bare_face": "each element's outermost atom lies at a depth of 0.0 Å for Ti and 0.6 Å for Al", "note": "The lattice lengths are the unstrained crystal's, and the bare levels the strained film's.", "bare_work_function_eV": 3.57}, "fit": "1 cell of Ti₃Al(10-10) on 2 of CuAu(101), with [0001] along [10-1], in 26.0 Å² and 48 atoms; the film is strained by +1.0% and −2.9% in the plane and +0.7% along its normal", "values": {"work_of_separation_J_per_m2": 3.79, "shortest_distance_across_A": 2.62, "contact_potential_eV": -1.48}, "standard_errors": {"work_of_separation_J_per_m2": 0.07, "contact_potential_eV": 0.3, "shortest_distance_across_A": 0.05}, "definitions": {"work_of_separation_J_per_m2": "The energy to part the interface into two relaxed slabs, with the film still strained.", "shortest_distance_across_A": "The shortest distance between an atom of the substrate and one of the film.", "contact_potential_eV": "The film's work function less the substrate's, on the bare faces that join.", "standard_errors": "Rough allowances for tied endings, a field in a slab, charge in r²SCAN's bands or a semimetal's gap on the k-mesh. They aren't statistical, and leave out the method's own error."}, "search": ["the learned potential PET-MAD, with D3's dispersion, relaxed 32 placings of 2 pairs of endings, and has a work of separation of 4.08 J/m² for this one", "CuAu ends, before relaxing and in one cell of its face, in CuAu, CuAu at 2.2 Å", "Ti₃Al ends, before relaxing and in one cell of its face, in Ti₂, TiAl at 0.8 Å, TiAl at 2.5 Å", "CuAu's (101) is (111) on the fcc-like axes that are often used for it"], "other_endings": ["in the same DFT with Ti₃Al ending in TiAl, Ti₂ at 0.8 Å, Ti₂ at 2.5 Å, which ranks 0.05 J/m² behind: contact potential −0.87 eV and work of separation 3.65 J/m², with a bare work function of 4.18 eV for Ti₃Al and Al–Cu nearest across (its joined cell's furthest atom, of Au, moved 0.31 Å)", "another pair of endings ties with the first, in this ranking or in the potential's alone, so its values could have come first"], "bonding": "shortest distance across 2.62 Å (Ti–Cu, the film's atom first); contacts within 1.17 times their covalent radii and 0.7 Å of both atoms' shortest: Ti–Cu 15.4 per nm² at 2.62–2.67 Å, Ti–Au 23.1 per nm² at 2.76–2.87 Å, Al–Au 7.7 per nm² at 2.78 Å", "structure": {"cell_A": [[0.0, 4.488, 0.0], [-5.796, 0.0, 0.0], [0.0, 0.0, 40.32]], "symbols": "Cu Au Cu Au Cu Au Cu Au Cu Au Cu Au Cu Au Cu Au Cu Au Cu Au Cu Au Cu Au Ti Ti Al Ti Ti Al Ti Ti Ti Ti Al Ti Ti Al Ti Ti Ti Ti Al Ti Ti Al Ti Ti", "substrate_atoms": 24, "positions_from_the_learned_potential_A": [[-2.9, 3.94, 7.22], [-1.45, 1.67, 7.13], [-2.9, 1.41, 9.35], [-1.45, 3.65, 9.41], [-2.9, 3.36, 11.59], [-1.45, 1.12, 11.59], [-2.9, 0.69, 13.74], [-1.45, 2.93, 13.83], [-2.9, 2.6, 16.11], [-1.45, 0.4, 15.91], [-2.89, 4.31, 18.02], [-1.44, 2.08, 18.44], [-0.0, 3.94, 7.22], [-4.35, 1.67, 7.13], [-0.0, 1.41, 9.35], [-4.35, 3.65, 9.41], [0.0, 3.36, 11.59], [-4.35, 1.12, 11.59], [-5.79, 0.68, 13.74], [-4.34, 2.93, 13.83], [-5.79, 2.59, 16.1], [-4.34, 0.4, 15.91], [-5.79, 4.31, 18.0], [-4.35, 2.08, 18.44], [-4.4, 2.03, 33.19], [-1.39, 2.03, 33.19], [-2.89, 4.28, 32.51], [-5.79, 4.27, 32.41], [-2.89, 2.03, 30.87], [-5.79, 2.03, 30.79], [-4.36, 4.28, 30.02], [-1.42, 4.28, 30.02], [-1.42, 2.04, 28.31], [-4.37, 2.03, 28.31], [-5.79, 4.28, 27.5], [-2.9, 4.27, 27.46], [-5.79, 2.03, 25.86], [-2.9, 2.03, 25.83], [-1.48, 4.27, 25.01], [-4.32, 4.28, 25.01], [-4.31, 2.03, 23.31], [-1.48, 2.03, 23.3], [-2.9, 4.28, 22.53], [-5.79, 4.28, 22.49], [-2.9, 2.03, 20.84], [-5.79, 2.03, 20.87], [-4.34, 4.27, 20.19], [-1.45, 4.28, 20.19]], "relaxed_positions_A": [[-2.9, 3.94, 7.22], [-1.45, 1.67, 7.13], [-2.9, 1.41, 9.35], [-1.45, 3.65, 9.41], [-2.9, 3.36, 11.59], [-1.45, 1.12, 11.59], [-2.9, 0.6, 13.71], [-1.45, 2.85, 13.87], [-2.9, 2.61, 16.18], [-1.45, 0.41, 15.89], [-2.9, 4.36, 18.01], [-1.45, 2.1, 18.5], [-0.0, 3.94, 7.22], [-4.35, 1.67, 7.13], [-0.0, 1.41, 9.35], [-4.35, 3.65, 9.41], [0.0, 3.36, 11.59], [-4.35, 1.12, 11.59], [-5.8, 0.6, 13.71], [-4.34, 2.85, 13.87], [-5.8, 2.6, 16.16], [-4.34, 0.41, 15.89], [-5.79, 4.35, 17.97], [-4.34, 2.1, 18.5], [-4.4, 2.03, 33.26], [-1.39, 2.03, 33.26], [-2.89, 4.28, 32.58], [-5.79, 4.27, 32.47], [-2.89, 2.03, 30.93], [-5.79, 2.03, 30.85], [-4.36, 4.27, 30.09], [-1.42, 4.28, 30.08], [-1.42, 2.04, 28.38], [-4.37, 2.03, 28.37], [-5.79, 4.27, 27.56], [-2.9, 4.27, 27.53], [-5.79, 2.03, 25.92], [-2.9, 2.03, 25.89], [-1.48, 4.27, 25.08], [-4.32, 4.28, 25.08], [-4.31, 2.03, 23.36], [-1.48, 2.03, 23.36], [-2.9, 4.27, 22.57], [-5.79, 4.28, 22.52], [-2.9, 2.03, 20.95], [-5.79, 2.03, 20.87], [-4.33, 4.28, 20.2], [-1.46, 4.28, 20.2]], "largest_force_eV_per_A": 0.038}, "notes_on_the_results": {"warnings": ["The calculated cell of CuAu differs in shape from its measured one by over 5%, so the fit and the strains may not be the real crystal's."]}, "run_times": ["structure search with the learned potential PET-MAD and D3 (48 atoms): 85 s on 16 vCPUs (AMD EPYC).", "r²SCAN+rVV10 relaxation of a slab in our DFT code, 5 runs (24 to 48 atoms): 49 to 151 s each on 16 vCPUs (AMD EPYC, Intel Xeon).", "r²SCAN+rVV10 single point of a slab in our DFT code, 5 runs (24 to 48 atoms): 44 to 135 s each on 16 vCPUs (Intel Xeon)."]}